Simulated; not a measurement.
{"formula": "Ti8MoSi2", "space_group": "C2/m", "property": "plasma frequency and Fermi velocity", "method": {"name": "r²SCAN", "program": "The DFT code and BoltzTraP2 26.3.1", "known_error": "In our tests on 28 metals, its plasma frequencies missed the measured ones by 13% in the median and were mostly too high, most of all in the magnets Fe and FeSn, at 1.7 and 2.6 times the measured."}, "notes": ["BoltzTraP2 interpolated the bands from 2576 irreducible k-points. The sums over the Fermi surface are at 300 K, without spin–orbit coupling. The plasma frequency is Drude's, unscreened. All electrons are taken to have one mean free path λ, which isn't calculated. Correlations that make electrons heavier are left out."], "structure": {"cell": {"a": 14.854, "b": 3.909, "c": 6.72, "beta": 113.42}, "sites": [["Ti", "4i", 0.088, 0, 0.4608], ["Ti", "4i", 0.1749, 0, 0.9278], ["Ti", "4i", 0.318, 0, 0.722], ["Ti", "4i", 0.4656, 0, 0.2084], ["Mo", "2a", 0, 0, 0], ["Si", "4i", 0.3075, 0, 0.3248]], "relaxed_in": "r²SCAN", "starting_structure": "a calculated one from the Alexandria database"}, "values": {"plasma_frequency_eV": 2.31, "rms_fermi_velocity_1e5_m_per_s": 2.04, "resistivity_times_mean_free_path_1e-16_ohm_m2": 20.1, "lowest_plasma_frequency_eV": 1.91, "highest_plasma_frequency_eV": 2.88, "resistivity_times_mean_free_path_along_best_axis_1e-16_ohm_m2": 13.7, "resistivity_times_mean_free_path_along_worst_axis_1e-16_ohm_m2": 27.1}, "ground_state": {"method": "r²SCAN", "program": "dft", "energy_above_hull_meV_per_atom": 110, "magnetic_order": "none"}, "notes_on_the_results": {"notes": ["The plasma frequency is 2.88 eV along b, 2.01 at 2° from c and 1.91 at 2° from the normal to the bc plane, with a root mean square of 2.31. On their own k-mesh, these sums have 0.80 states per eV and atom at the Fermi level.", "The resistivity times λ is 13.7 × 10⁻¹⁶ Ω m² along b, 25.4 at 4° from c and 27.1 at 4° from the normal to the bc plane, with a harmonic mean of 20.1."]}, "run_times": {"this_property": ["r²SCAN single point with band energies, 8 runs (11 atoms, 240 k-points): from 9 s (bands at 352 k-points) to 45 s (bands at 1,288 k-points) on 16 vCPUs, summing to 2.8 min.", "BoltzTraP2, band interpolation and Boltzmann transport, 4 runs (11 atoms, 7 bands): from 4 s (121 irreducible k-points) to 42 s (2,576 irreducible k-points) on 4 vCPUs (AMD EPYC), summing to 58 s.", "Together these used 49 vCPU-minutes."]}}